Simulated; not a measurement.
{"fragment": "CNH", "formula": "CHN", "face": "MnP-type RhSi(011)", "about": "Part of a network of reactions for the thermal atomic layer deposition of RhSi on itself. The slab was cut from the crystal at rev-vdW-DF2's lattice (a = 5.570, b = 3.107, c = 6.393 Å), and is 7.0 Å thick, with its lowest 50% of atoms held and Si outermost. In rev-vdW-DF2 it had the lowest surface energy of 38 endings of 9 low-index faces that aren't polar, each in its smallest cell, at chemical potentials midway between those of the film's equilibria with its two neighbouring solids. In rev-vdW-DF2's tests of this slab with Cl, CO and an adatom, a finer k-mesh than the energies' moved an energy of adsorption by up to 0.02 eV (1.2%), and more held layers by 0.05 eV (3.8%), where the percentages are of those energies' mean size. The film is taken to be this form of the crystal, though it may grow in another, or be amorphous.", "method": "Plane-wave PAW DFT. rev-vdW-DF2 made the structures and vibrations, from starts that learned potentials proposed, and r²SCAN+rVV10, optB88-vdW and RPBE are single points on those structures. optB88-vdW is close kin to rev-vdW-DF2, so their agreement shows little, and RPBE has no dispersion, so it binds large fragments too weakly. A star marks what is adsorbed. Each fragment is alone in its cell on a clean face, where a film that grows is crowded and rough. Energies are electronic, with no zero-point energy unless they say so. The slab is Rh48Si48, with its lowest 48 atoms held, in a cell of 1.58 nm² by 22.5 Å, with a dipole correction. Its k-mesh is 2×2 shifted for structures and 2×2 shifted for energies, which are extrapolated from a Gaussian smearing of 0.2 eV. Each energy had a search for lower electronic states. rev-vdW-DF2's also tested for a magnet, and the other methods have spin only where it found one. Free molecules and solids were relaxed in rev-vdW-DF2 too, in cells and meshes of their own, and each method has one cutoff for them and the slab. Atoms count as bonded within 1.22 times the sum of their covalent radii plus 0.1 Å, and hollows of different stacking aren't told apart. Wavenumbers are with the slab held still, so by the reduced mass the stretch of a bond to one of its atoms is too low, by up to about half where that atom is much the lighter.", "search": "The learned potential PET-MAD relaxed 40 starts, which were made by docking it at random sites. It then tried 16 changes to the lowest. Another learned potential relaxed 96 more starts. DFT relaxed 5 of the proposed structures.", "known_errors": ["Against 9 binding energies of H, O and small molecules on Ru, Rh and Ir, derived from measurements, the mean absolute error was 0.33 eV (29% of the mean size) in rev-vdW-DF2, 0.49 (43%) in r²SCAN+rVV10, 0.33 (29%) in optB88-vdW and 0.29 (25%) in RPBE. In rev-vdW-DF2, all of them were too strong. RPBE's error is mostly that of NH₃ and two alkanes, which it binds too weakly or not at all. In rev-vdW-DF2, 7 differences between them of over 0.2 eV (0.61 on average) were 25% off, and 100% had the right sign. So rev-vdW-DF2 missed our pass mark (0.2 eV and 25%, with differences under 50% off and 85% right in sign). Trends between faces are barely tested. No measured case had a halogen, a precursor or a large ligand, or was on Mo or a compound.", "A random 75 early fragments were searched again, about three times as hard and from another seed. In rev-vdW-DF2 that found a state over 0.1 eV lower (3% of a mean formation energy) in 6 of them, by at most 0.8 eV. The larger ones among them had had about 50 to 65 starts on PET-MAD, where later ones have 112."], "formation_energy_eV": {"reaction": "CH4(g) + NH3(g) → CNH* + 3 H2(g)", "rev-vdW-DF2": 2.2, "r²SCAN+rVV10": 2.55, "optB88-vdW": 2.16, "RPBE": 2.83, "range": "0.67 eV, 28% of their mean size (0.39 eV without RPBE)", "signs": "agree"}, "in_rev-vdW-DF2": {"bonded": "C to 2 Rh and 1 Si; N to 1 Si", "bonds_to_the_slab_Å": {"C1–Rh(s)": [2.01, 2.01], "C1–Si(s)": [2.4], "N2–Si(s)": [1.89]}, "own_bonds_Å": {"C1–N2": 1.31, "N2–H3": 1.03}, "bader_charge_e": -0.72, "bader_charges_e": {"C1": 0.3, "N2": -1.42, "H3": 0.4}, "work_function_eV": {"clean": 4.84, "with_it": 4.63}, "d_band_centre_of_the_bonded_atoms_when_clean_eV": -2.06, "largest_move_of_a_slab_atom_Å": 0.35, "poses_and_their_eV_above_it_on_the_structures_mesh": [["C to 2 Rh and 1 Si; N to 1 Si", 0.0], ["C to 2 Rh", 0.14], ["C to 1 Rh and 1 Si", 0.27], ["C to 2 Rh and 2 Si; N to 1 Si", 0.28], ["C to 1 Rh", 0.33]], "structure_Å": "C1 0.00 0.00 0.82; N2 -1.03 -0.29 1.58; H3 -0.96 -1.04 2.28; Rh(s) -0.35 1.15 -0.80; Rh(s) 1.59 -0.69 -0.20; Si(s) -2.33 -0.03 0.23"}, "run_times": ["a search for a fragment's poses with the learned potential PET-MAD (99 atoms): 123 s on 16 vCPUs (AMD EPYC).", "relaxations with a learned potential, and not DFT (99 atoms): 14 s on one shared H100.", "rev-vdW-DF2 relaxation of a slab, 6 runs (96 to 99 atoms): 34 to 224 s each on 16 vCPUs (AMD EPYC, Intel Xeon).", "rev-vdW-DF2 single point on a slab, with a search for lower electronic states, 3 runs (96 to 99 atoms): 20 to 271 s each on 16 vCPUs (AMD EPYC).", "r²SCAN+rVV10 single point on a slab, with a search for lower electronic states, 2 runs (96 to 99 atoms): 98 to 134 s each on 16 vCPUs (AMD EPYC, Intel Xeon).", "optB88-vdW single point on a slab, with a search for lower electronic states, 2 runs (96 to 99 atoms): 34 to 131 s each on 16 vCPUs (AMD EPYC, Intel Xeon).", "RPBE single point on a slab, with a search for lower electronic states, 2 runs (96 to 99 atoms): 19 to 33 s each on 16 vCPUs (AMD EPYC).", "rev-vdW-DF2 force constants of an adsorbate by finite differences in the DFT code (99 atoms): 467 s on 16 vCPUs (Intel Xeon)."]}